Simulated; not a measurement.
{"formula": "K2RuCl2F4", "space_group": "C2/m", "property": "orbital make-up of the electronic states", "method": {"name": "r²SCAN, with Löwdin's projections of the states", "program": "our DFT code", "known_error": "In our tests on 61 crystals, our DFT code and VASP agreed within 0.05 eV on a centre and 1 point on a share nine times in ten, but another choice of orbitals often changes a share by 10 to 60% of itself, and typically moves a centre by 0.1 eV, or by 0.3 for an early metal's d and 0.7 for a metal's p."}, "notes": ["Our DFT code projects the states on free atoms' orbitals, made orthogonal by Löwdin's method, and our own script averages over energy, so counts and shares are approximate.", "A shell's centre is the mean energy of the middle 80% of its filled states, over all its element's atoms, and its marks are the means around their 10% and 90% points. Its count includes its share of the bonds, so a formally empty shell has one too.", "What a shell has below the lowest energy that is counted, as in the 2s bands of N, O and F, is left out, so its count can be short.", "Energies are from the valence-band top, and states are counted down to −12 eV, or −17 for K 3p. A shell may have gaps between its marks, so its centre is a mean and needn't be a level. Weight in a distant band can pull a mark far out, and the centre too.", "The shares of the highest filled and the lowest empty state are means over any states that are degenerate with them. Those within 0.3 eV can differ, since a flatter band nearby can outweigh that state.", "The rest of the states lies in shells that aren't named, such as most elements' outer s, or in no orbital, as between the atoms. Most metals' empty p shells aren't projected on, so their neighbours' counts and shares take in part of that weight.", "The remaining notes are on the crystal's structure and ground state.", "The crystal's structure is within 0.1 Å of space group I4/m.", "r²SCAN can choose the wrong magnetic order, or give one to a crystal that really has none."], "caution": "The crystal's structure or ground state is in some doubt; see the notes after the results.", "structure": {"cell": {"a": 9.46, "b": 8.723, "c": 6.687, "beta": 134.7}, "sites": [["K", "4g", 0, 0.2495, 0], ["Ru", "2c", 0, 0, 0.5], ["Cl", "4h", 0, 0.2691, 0.5], ["F", "4i", 0.0556, 0, 0.2734], ["F", "4i", 0.2818, 0, 0.8251]], "relaxed_in": "r²SCAN", "starting_structure": "a calculated one from the Alexandria database"}, "values": {"filled_shells": {"K 3p": {"electrons_per_atom": 6.0, "centre_eV": -12.21, "lower_mark_eV": -12.3, "upper_mark_eV": -12.2}, "Ru 4d": {"electrons_per_atom": 5.8, "centre_eV": -3.76, "lower_mark_eV": -6.6, "upper_mark_eV": -0.3}, "Cl 3p": {"electrons_per_atom": 5.5, "centre_eV": -2.74, "lower_mark_eV": -4.8, "upper_mark_eV": -2.0}, "F 2p": {"electrons_per_atom": 5.6, "centre_eV": -4.55, "lower_mark_eV": -6.4, "upper_mark_eV": -2.8}}, "shares_within_0.3_eV_of_the_valence_band_top_percent": {"Ru 4d": 68, "Cl 3p": 16, "F 2p": 14, "the rest": 2}, "shares_within_0.3_eV_of_the_conduction_band_bottom_percent": {"Ru 4d": 74, "F 2p": 13, "Cl 3p": 11, "the rest": 2}, "shares_of_the_highest_filled_state_percent": {"Ru 4d": 67, "Cl 3p": 17, "F 2p": 15, "the rest": 2}, "shares_of_the_lowest_empty_state_percent": {"Ru 4d": 75, "F 2p": 13, "Cl 3p": 10, "the rest": 3}}, "ground_state": {"method": "r²SCAN", "program": "our DFT code", "energy_above_hull_meV_per_atom": 0, "magnetic_order": "antiferromagnetic", "kind_of_order_is_decided_in_this_method": false}, "notes_on_the_results": {"notes": ["The highest energy at which K 3p holds most of the states is −12.14 eV, and the next band begins 5.05 eV above that.", "The remaining notes are on the crystal's structure and ground state.", "The crystal's relaxation began in space group I4/mmm with 9 atoms in the primitive cell, and didn't keep that symmetry.", "The magnetic order is undecided, since the lowest states are too close to rank with confidence.", "The gap depends on the order: in r²SCAN and on the same k-points, another state, with a net moment of 2.0 μB per formula unit, has a gap that is 0.06 eV narrower.", "Without a U, the gap in r²SCAN of a compound with moments on an open d shell can be several times too narrow.", "The ground state leaves out spin–orbit coupling, which is strong on Ru, and can change or remove the moments, and with them the order and any gap."]}, "run_times": {"this_property": ["Our DFT code, r²SCAN single point with density of states (36 atoms, 45 k-points, 270-point k-mesh for the density of states, spin-polarised): 3.6 min on 16 vCPUs (AMD EPYC)."]}}